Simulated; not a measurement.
{"formula": "MgPd6As2", "space_group": "C2/m", "property": "orbital make-up of the electronic states", "method": {"name": "r²SCAN, with Löwdin's projections of the states", "program": "our DFT code", "known_error": "In our tests on 61 crystals, our DFT code and VASP agreed within 0.05 eV on a centre and 1 point on a share nine times in ten, but another choice of orbitals often changes a share by 10 to 60% of itself, and typically moves a centre by 0.1 eV, or by 0.3 for an early metal's d and 0.7 for a metal's p."}, "notes": ["Our DFT code projects the states on free atoms' orbitals, made orthogonal by Löwdin's method, and our own script averages over energy, so counts and shares are approximate.", "A shell's centre is the mean energy of the middle 80% of its filled states, over all its element's atoms, and its marks are the means around their 10% and 90% points. Its count includes its share of the bonds, so a formally empty shell has one too.", "Energies are from the Fermi level, and states are counted down to −12 eV, or −17 for As 4s and As 4p. A shell may have gaps between its marks, so its centre is a mean and needn't be a level. Weight in a distant band can pull a mark far out, and the centre too.", "Densities of states are of both spins, and are converged to about 5%, except beside narrow peaks and in dips. Those at the Fermi level are averaged over about 0.1 eV, so beside a steep edge they take in its tail.", "The rest of the states lies in shells that aren't named, such as most elements' outer s, or in no orbital, as between the atoms. Most metals' empty p shells aren't projected on, so their neighbours' counts and shares take in part of that weight."], "values": {"filled_shells": {"Pd 4d": {"electrons_per_atom": 9.3, "centre_eV": -3.02, "lower_mark_eV": -5.0, "upper_mark_eV": -1.3}, "As 4s": {"electrons_per_atom": 1.7, "centre_eV": -11.88, "lower_mark_eV": -12.8, "upper_mark_eV": -3.5}, "As 4p": {"electrons_per_atom": 3.5, "centre_eV": -4.84, "lower_mark_eV": -6.6, "upper_mark_eV": -1.0}}, "states_at_the_fermi_level_per_eV_per_atom": 0.34, "mean_states_per_eV_per_atom_in_ranges_from_the_fermi_level": {"−1.5 to 0 eV": 0.72, "−0.3 to 0 eV": 0.39, "0 to 0.3 eV": 0.34, "0 to 1.5 eV": 0.33}, "shares_at_the_fermi_level_percent": {"Pd 4d": 51, "As 4p": 26, "As 4s": 5, "the rest": 18}, "states_at_the_fermi_level_per_eV_per_atom_of_its_element": {"Pd 4d": 0.26, "As 4s": 0.069, "As 4p": 0.4}}, "structure": {"cell": {"a": 8.687, "b": 4.463, "c": 8.005, "beta": 116.27}, "sites": [["Mg", "2a", 0, 0, 0], ["Pd", "4i", 0.0353, 0, 0.6891], ["Pd", "4i", 0.3159, 0, 0.4127], ["Pd", "4i", 0.357, 0, 0.0645], ["As", "4i", 0.3305, 0, 0.7295]], "relaxed_in": "r²SCAN", "starting_structure": "a calculated one from the Alexandria database"}, "ground_state": {"method": "r²SCAN", "program": "our DFT code", "energy_above_hull_meV_per_atom": 57, "magnetic_order": "none"}, "notes_on_the_results": {"notes": ["Within 1.5 eV of the Fermi level the density of states, per eV and atom and averaged over about 0.1 eV, is highest (1.48) at the lower end of that range. Within 1.5 eV of the Fermi level it is lowest (0.25) at +1.45 eV."]}, "run_times": {"this_property": ["Our DFT code, r²SCAN single point with density of states (9 atoms, 10×10×10 k-mesh, 17×17×17 k-mesh for the density of states): 59 s on 16 vCPUs (AMD EPYC)."]}}